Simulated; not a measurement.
{"formula": "Cr4CP2", "space_group": "P-62m", "property": "electric field gradients and quadrupole couplings", "method": {"name": "r²SCAN", "program": "dft", "known_error": "In our tests on 74 crystals, none a known magnet or with a U, 83 quadrupole couplings lay typically 10% from the measured ones, but small ones can be far off, and in four salts with nearly degenerate d orbitals Fe's Mössbauer splittings were mostly 1.6 to 3 times too large."}, "notes": ["The gradients are for atoms at rest. Vzz is the tensor's principal value of largest size. A coupling is the size of eQVzz/h, for the isotope's tabulated quadrupole moment Q (Stone, IAEA, INDC(NDS)-0833, 2021). A site's number counts its element's sites in the structure's order.", "The remaining notes are on the crystal's structure and ground state.", "r²SCAN puts the magnetic metals Cr, Fe and Co too low in energy beside many of their compounds, so one that has been made can seem unstable, most of all where that element is among its competing phases.", "r²SCAN can give a metal moments that are too large, or that the real one lacks, and can choose the wrong order."], "caution": "Some of these results are doubtful; see the notes after them.", "structure": {"cell": {"a": 9.398, "c": 3.245}, "sites": [["Cr", "3f", 0.1921, 0, 0], ["Cr", "3f", 0.4644, 0, 0], ["Cr", "6k", 0.2079, 0.7585, 0.5], ["C", "3g", 0.3367, 0, 0.5], ["P", "1b", 0, 0, 0.5], ["P", "2c", "1/3", "2/3", 0], ["P", "3f", 0.7153, 0, 0]], "relaxed_in": "r²SCAN", "starting_structure": "a guess, made by putting other elements into another crystal's structure, and relaxing or resizing it with learned potentials"}, "values": {"sites": {"Cr1": {"Vzz_1e21_V_per_m2": -0.56, "asymmetry": 0.99, "isotope": "53Cr", "quadrupole_coupling_size_MHz": 2.02, "highest_NQR_line_MHz": 1.17}, "Cr2": {"Vzz_1e21_V_per_m2": 7.77, "asymmetry": 0.06, "Vzz_axis": "at right angles to c", "isotope": "53Cr", "quadrupole_coupling_size_MHz": 28.2, "highest_NQR_line_MHz": 14.1}, "Cr3": {"Vzz_1e21_V_per_m2": -2.56, "asymmetry": 0.29, "Vzz_axis": "at right angles to c", "isotope": "53Cr", "quadrupole_coupling_size_MHz": 9.27, "highest_NQR_line_MHz": 4.7}, "C": {"Vzz_1e21_V_per_m2": -1.01, "asymmetry": 1.0}, "P1": {"Vzz_1e21_V_per_m2": -0.27, "asymmetry": 0.05}, "P2": {"Vzz_1e21_V_per_m2": -3.03, "asymmetry": 0.28}, "P3": {"Vzz_1e21_V_per_m2": -1.56, "asymmetry": 0.31}}}, "ground_state": {"method": "r²SCAN", "program": "dft", "energy_above_hull_meV_per_atom": 26, "magnetic_order": "antiferromagnetic", "kind_of_order_is_decided_in_this_method": false}, "notes_on_the_results": {"notes": ["By Löwdin's projections, Cr1's d orbitals hold 5.11 electrons, and dxy + dx²−y² − (dxz + dyz)/2 − dz² is −0.02, with z along the axis of Vzz; Cr2's d orbitals hold 5.06 electrons, and dxy + dx²−y² − (dxz + dyz)/2 − dz² is +0.14, with z along the axis of Vzz; Cr3's d orbitals hold 5.15 electrons, and dxy + dx²−y² − (dxz + dyz)/2 − dz² is −0.02, with z along the axis of Vzz. These counts move charge from anions to cations, so they compare only between sites with like neighbours, and to about 0.03 electron. A positive imbalance makes Vzz more positive, but uneven p orbitals, which aren't counted, often outweigh it.", "At C, P1, P2 and P3, a coarser mesh of k-points may change the gradient by up to a quarter, or by 0.04 × 10²¹ V/m² where it is small.", "The gradients are those of the magnetic state, whose order, uneven filling of the orbitals or slight distortion can give a site a gradient or an asymmetry that the structure's symmetry forbids. Where it makes a site's atoms differ, the largest is given. Vzz runs from ±0.53 to 0.56 at Cr1, from +5.78 to +7.77 at Cr2, from −2.56 to −1.99 at Cr3, from −1.01 to −0.94 at C and from −1.56 to −1.33 at P3. An NQR line leaves out the hyperfine field of that order, which would split it.", "Where the asymmetry is near 1, Vzz's sign and axis say little.", "The remaining notes are on the crystal's structure and ground state.", "The magnetic order is undecided, since the lowest states are too close to rank with confidence.", "A non-collinear magnetic order, of which none was calculated, is likely to be lower.", "In its magnetic order, a distortion strains the crystal by up to 0.7% and shifts atoms by up to 0.05 Å, which is averaged out in the structure that is given."]}, "run_times": {"this_property": ["r²SCAN single point with electric field gradients, 2 runs (42 atoms, spin-polarised): 4.4 min (108 k-points) and 6.5 min (192 k-points) on 16 vCPUs.", "r²SCAN single point (42 atoms, 270 k-points, spin-polarised): 7.8 min on 16 vCPUs (AMD EPYC).", "Together these used 5.0 vCPU-hours."]}}